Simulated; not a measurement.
{"formula": "SrPd2GaAs", "space_group": "P4/nmm", "property": "electric field gradients and quadrupole couplings", "method": {"name": "r²SCAN", "program": "dft", "known_error": "In our tests on 74 crystals, 83 quadrupole couplings of various elements lay typically 10% from the measured ones, and within 25% four times in five, though small ones can be far off."}, "notes": ["The gradients are for atoms at rest. Vzz is the tensor's principal value of largest size. A coupling is the size of eQVzz/h, for the isotope's tabulated quadrupole moment Q (Stone, IAEA, INDC(NDS)-0833, 2021). A site's number counts its element's sites in the structure's order."], "caution": "Some of these results are doubtful; see the notes after them.", "structure": {"origin_choice": 2, "cell": {"a": 4.33, "c": 10.542}, "sites": [["Sr", "2c", 0.25, 0.25, 0.2421], ["Pd", "2a", 0.75, 0.25, 0], ["Pd", "2c", 0.25, 0.25, 0.6282], ["Ga", "2b", 0.75, 0.25, 0.5], ["As", "2c", 0.25, 0.25, 0.8678]], "relaxed_in": "r²SCAN", "starting_structure": "a calculated one from the Open Quantum Materials Database"}, "values": {"sites": {"Sr": {"Vzz_1e21_V_per_m2": 1.14, "asymmetry": 0.0, "isotope": "87Sr", "quadrupole_coupling_size_MHz": 8.39, "highest_NQR_line_MHz": 1.4}, "Pd1": {"Vzz_1e21_V_per_m2": null}, "Pd2": {"Vzz_1e21_V_per_m2": null}, "Ga": {"Vzz_1e21_V_per_m2": -1.25, "asymmetry": 0.0, "isotope": "69Ga", "quadrupole_coupling_size_MHz": 5.17, "highest_NQR_line_MHz": 2.59}, "As": {"Vzz_1e21_V_per_m2": 4.3, "asymmetry": 0.0, "Vzz_axis": "along c (towards a neighbouring Pd)", "isotope": "75As", "quadrupole_coupling_size_MHz": 32.3, "highest_NQR_line_MHz": 16.2}}}, "ground_state": {"method": "r²SCAN", "program": "dft", "energy_above_hull_meV_per_atom": 97, "magnetic_order": "none"}, "notes_on_the_results": {"notes": ["In 10²¹ V/m², Vzz comes out as +3.28 (asymmetry 0.00) at Pd1 and −2.98 (asymmetry 0.00) at Pd2. That isn't given as a value, since it's what is left of large parts that cancel, on which our codes have disagreed.", "By Löwdin's projections, As's p orbital along the axis of Vzz holds 1.17 electrons, and the two across it 1.25 each on average. These counts move charge from anions to cations, so they compare only between sites with like neighbours, and to about 0.03 electron. In our tests an imbalance of under 0.2 electron followed the gradient poorly.", "At Sr and Ga, a coarser mesh of k-points may change the gradient by up to a quarter, or by 0.04 × 10²¹ V/m² where it is small."]}, "run_times": {"this_property": ["r²SCAN single point with electric field gradients, 2 runs (10 atoms): 6 s (968 k-points) and 20 s (1,960 k-points) on 16 vCPUs.", "r²SCAN single point (10 atoms, 432 k-points): 16 s on 4 vCPUs (AMD EPYC).", "Together these used 8.0 vCPU-minutes."]}}